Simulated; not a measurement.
{"formula": "CsTl2Mn3Cl9", "space_group": "R-3m", "property": "orbital make-up of the electronic states", "method": {"name": "r²SCAN+U+rVV10 (U = 1.7 eV on Mn), with Löwdin's projections of the states", "program": "our DFT code", "known_error": "In our tests on eleven compounds of Cr to Ni, VASP's U, which acts on other orbitals than our DFT code's, gave the d states 1 to 9 points more of the valence edge, in one made the lowest empty state another band's, and moved the d states' centre up by up to 0.4 eV and the anion's p down by up to 0.6 in the five where those were compared, while another choice of orbitals often changes a share by 10 to 60% of itself."}, "notes": ["Our DFT code projects the states on free atoms' orbitals, made orthogonal by Löwdin's method, and our own script averages over energy, so counts and shares are approximate.", "A shell's centre is the mean energy of the middle 80% of its filled states, over all its element's atoms, and its marks are the means around their 10% and 90% points. Its count includes its share of the bonds, so a formally empty shell has one too.", "Energies are from the valence-band top, and states are counted down to −12 eV, or −17 for Cs 5p, Tl 6s, Tl 6p and Cl 3p. A shell may have gaps between its marks, so its centre is a mean and needn't be a level. Weight in a distant band can pull a mark far out, and the centre too.", "The U lowers the filled states of the shell that it acts on and raises the empty ones, so these figures depend on its size.", "The shares of the highest filled and the lowest empty state are means over any states that are degenerate with them. Those within 0.3 eV can differ, since a flatter band nearby can outweigh that state.", "The rest of the states lies in shells that aren't named, such as most elements' outer s, or in no orbital, as between the atoms. Most metals' empty p shells aren't projected on, so their neighbours' counts and shares take in part of that weight.", "The empty d shell of Cs isn't projected on, so the other atoms' shares take in part of that weight.", "These states are calculated without spin–orbit coupling, which would split Cs 5p and Tl 6p.", "The remaining notes are on the crystal's structure and ground state.", "In our tests on five chlorides and bromides, the gap in r²SCAN with a U was up to 1.5 eV too narrow.", "With spin–orbit coupling a gap in r²SCAN+U+rVV10 is usually too narrow, so it needn't be nearer the real one than the gap without.", "r²SCAN+U+rVV10 can choose the wrong magnetic order, or give one to a crystal that really has none."], "caution": "The crystal's structure or ground state is in some doubt; see the notes after the results.", "values": {"filled_shells": {"Cs 5p": {"electrons_per_atom": 6.0, "centre_eV": -6.67, "lower_mark_eV": -6.8, "upper_mark_eV": -6.0}, "Tl 6s": {"electrons_per_atom": 2.0, "centre_eV": -3.66, "lower_mark_eV": -4.7, "upper_mark_eV": -1.4}, "Tl 6p": {"electrons_per_atom": 0.6, "centre_eV": null, "lower_mark_eV": null, "upper_mark_eV": -1.5}, "Mn 3d": {"electrons_per_atom": 5.2, "centre_eV": -2.79, "lower_mark_eV": -4.2, "upper_mark_eV": -0.6}, "Cl 3p": {"electrons_per_atom": 5.6, "centre_eV": -2.33, "lower_mark_eV": -4.2, "upper_mark_eV": -1.0}}, "shares_within_0.3_eV_of_the_valence_band_top_percent": {"Cl 3p": 62, "Mn 3d": 36, "the rest": 2}, "shares_within_0.3_eV_of_the_conduction_band_bottom_percent": {"Tl 6p": 66, "Mn 3d": 19, "Cl 3p": 3, "the rest": 12}, "shares_of_the_highest_filled_state_percent": {"Cl 3p": 64, "Mn 3d": 34, "the rest": 1}, "shares_of_the_lowest_empty_state_percent": {"Tl 6p": 58, "Mn 3d": 20, "Cl 3p": 1, "the rest": 20}}, "structure": {"cell": {"a": 7.066, "c": 26.971}, "sites": [["Cs", "3a", 0, 0, 0], ["Tl", "6c", 0, 0, 0.2206], ["Mn", "3b", 0, 0, 0.5], ["Mn", "6c", 0, 0, 0.386], ["Cl", "9e", 0.5, 0, 0], ["Cl", "18h", 0.1642, 0.8358, 0.5561]], "relaxed_in": "r²SCAN+U+rVV10 (U = 1.7 eV on Mn)", "starting_structure": "a calculated one, made by putting other elements into a structure from the Materials Project or the Crystallography Open Database and relaxing it with the learned potential PET-OMat"}, "ground_state": {"method": "r²SCAN+U+rVV10", "program": "our DFT code", "energy_above_hull_meV_per_atom": 20, "magnetic_order": "antiferromagnetic"}, "notes_on_the_results": {"notes": ["Part of Tl 6p lies far down, among the s bands, which pull its lower mark down to −14.7 eV, and can pull its centre too, which comes out at −4.99 eV, so neither is given as a value.", "The highest energy at which Cs 5p holds most of the states is −6.53 eV, and the next band begins 1.35 eV above that.", "The remaining notes are on the crystal's structure and ground state.", "The ground state's band edges weren't searched for again with spin–orbit coupling, so its gap with that may be too wide."]}, "run_times": {"this_property": ["Our DFT code, r²SCAN+U+rVV10 single point with density of states (30 atoms, 4×4×4 k-mesh, 9×9×9 k-mesh for the density of states, spin-polarised): 5.1 min on 16 vCPUs (AMD EPYC)."]}}